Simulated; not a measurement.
{"formula": "SrCu4As2", "space_group": "P4_2/mnm", "property": "relaxed structure and formation energy", "method": {"name": "r²SCAN", "program": "dft", "known_error": "On compounds other than oxides and halides in our tests, it missed measured formation enthalpies by 0.06 eV per atom and volumes by 1.6% on average. Its competing phases and elements may have used any of our builds. Put on one zero, their energies agreed within 0.13 meV per atom in nine of ten, but about one magnetic run in fifty ended in another state."}, "notes": ["A learned potential took the relaxation's first steps, and DFT finished it. No distortion of lower symmetry was looked for, except any that an order of spins or orbitals brings, so the crystal may be unstable against one.", "The hull is built from a list of measured and predicted phases of these elements, in the same method. Most of those were relaxed by a learned potential and then loosely by DFT, which in a few left the potential's cell as it was.", "In our tests the cohesive energies of 22 transition metals missed by 0.4 eV per atom on average, and a compound carries its elements' errors in proportion.", "The states at the Fermi level are averaged over about 0.1 eV.", "The formation energy is relative to fcc Sr (ferromagnetic in r²SCAN, unlike the real metal; the moments lower that metal by about 8 meV per Sr atom), fcc Cu and black As (not its usual form)."], "structure": {"cell": {"a": 7.633, "c": 3.921}, "sites": [["Sr", "2a", 0, 0, 0], ["Cu", "8i", 0.152, 0.5821, 0], ["As", "4f", 0.2797, 0.2797, 0]], "relaxed_in": "r²SCAN", "before_relaxation": {"source": "a calculated one from the Alexandria database", "space_group": "P4_2/mnm", "cell": {"a": 7.705, "c": 3.946}, "sites": [["Sr", "2a", 0, 0, 0], ["Cu", "8i", 0.1521, 0.5825, 0], ["As", "4f", 0.2791, 0.2791, 0]]}}, "values": {"formation_energy_eV_per_atom": -0.382, "energy_above_hull_meV_per_atom": 53, "cohesive_energy_eV_per_atom": 3.68, "band_gap_eV": 0.0, "states_at_fermi_level_per_eV_per_atom": 0.22, "unenhanced_sommerfeld_coefficient_mJ_per_K2_per_mol_of_atoms": 0.53, "density_g_per_cm3": 7.15, "volume_Å3_per_atom": 16.32, "magnetic_order": "none", "dimensions_of_bonding": 3, "is_polar": false, "nearest_neighbours_Å": {"Cu–As": 2.51, "Sr–As": 3.02}, "neighbours": {"Sr": "6 As (2 at 3.02 and 4 at 3.08 Å) [SrAs₆ octahedron, angles 79 to 101°]", "Cu": "3 As (1 at 2.51 and 2 at 2.53 Å) and 6 Cu (1 at 2.64, 4 at 2.71 and 1 at 2.87 Å)", "As": "6 Cu (2 at 2.51 and 4 at 2.53 Å) and 3 Sr (1 at 3.02 and 2 at 3.08 Å)"}, "shortest_distances_of_other_pairs_Å": {"Sr–Cu": 3.36, "Sr–Sr": 3.92}, "lowest_mixture_of_other_formulas": [{"formula": "SrCu2As2", "space_group": "P4/nmm", "share_of_atoms": 0.714, "formation_energy_eV_per_atom": -0.609, "structure_is_by_analogy": true}, {"formula": "Cu", "share_of_atoms": 0.286}], "energy_above_that_mixture_meV_per_atom": 53}, "measured": ["Measured on SrCu4As2 (R-3m): volume 17.08 Å³/atom (diffraction)."], "notes_on_the_results": {"notes": ["Through its 6 As, Sr shares edges with 2 Sr and 12 Cu, and corners with 8 Sr (Sr–As–Sr 141°) and 12 Cu. Through its 3 As, Cu shares edges with 3 Sr and 1 Cu, and corners with 3 Sr and 13 Cu (Cu–As–Cu 65 to 148°).", "Another structure of this formula, a measured one (COD 1521016) in space group R-3m, lies 25 meV per atom below the crystal. That structure has a formation energy of −0.407 eV per atom and 16.8 Å³ per atom, and is listed with 7 atoms in its primitive cell. On its own mesh of k-points, that structure's gap is zero in r²SCAN.", "No lower state came from starting with parallel spins.", "Its electrons could fill whole bands, but these overlap the next by at least 0.94 eV."]}, "run_times": {"relaxation_and_ground_state": ["The learned potential PET-MAD, first guess at the structure, which DFT may not use (14 atoms): 8 s on 4 vCPUs (Intel Xeon).", "r²SCAN single point, 5 runs (14 atoms): from 15 s (160 k-points, light settings) to 34 s (400 k-points) on 4 vCPUs (Intel Xeon), summing to 2.2 min.", "r²SCAN relaxation (14 atoms, 160 k-points, 4 steps): 13 s on 16 vCPUs (Intel Xeon).", "r²SCAN single point with band energies (14 atoms, 192 k-points, bands at 118 k-points): 13 s on 16 vCPUs (Intel Xeon).", "Together these used 16 vCPU-minutes."]}}